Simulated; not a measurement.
{"formula": "MgGeO3", "space_group": "C2/c", "property": "vacancy", "of": {"defect": "O vacancy", "site": ["O", "8f", 0.1172, 0.2566, 0.1182], "charge": 0}, "method": {"name": "r²SCAN supercell, relaxed in a fixed cell", "program": "dft", "known_error": "In 25 pure metals the vacancy's energy was 0.3 eV from the measured one on average and up to 1.1 eV off, and O's in twelve oxides 0.8 eV and up to 1.9; no alloy or metallic compound was checked, and of magnetic compounds only two oxides, whose O vacancies were 0.3 and 0.9 eV too high."}, "notes": ["It is in a supercell of 80 atoms that repeats every 10.0 Å.", "In the compound the chemical potential of O is at most its element's, and wherever it is lower, the vacancy costs less by as much.", "Only the neutral defect was calculated, though in a crystal with a gap a charged one may cost less.", "An element's sites are numbered in the order in which the structure lists them.", "The remaining notes are on the crystal's structure and ground state.", "The gap in r²SCAN is typically 20 to 30% too narrow, by our tests."], "values": {"formation_energy_with_its_atom_put_in_its_element_eV": 3.73, "the_same_with_no_atom_moved_eV": 4.46, "element_as": "O₂ molecules", "change_of_net_moment_muB": 0.0}, "structure": {"cell": {"a": 9.603, "b": 8.932, "c": 5.162, "beta": 100.84}, "sites": [["Mg", "4e", 0, 0.0925, 0.25], ["Mg", "4e", 0, 0.7304, 0.25], ["Ge", "8f", 0.1997, 0.4052, 0.29], ["O", "8f", 0.116, 0.0904, 0.6309], ["O", "8f", 0.1172, 0.2566, 0.1182], ["O", "8f", 0.1389, 0.4302, 0.5982]], "relaxed_in": "r²SCAN", "starting_structure": "a measured one from the Crystallography Open Database"}, "ground_state": {"method": "r²SCAN", "program": "dft", "energy_above_hull_meV_per_atom": 0, "magnetic_order": "none"}, "notes_on_the_results": {"notes": ["Of the sites that DFT relaxed, the cheapest is O2.", "Relaxing moves the nearest atoms: 1 Ge by 0.25 Å inwards; 2 Mg by 0.14 Å outwards on average.", "The crystal's gap in r²SCAN is 3.45 eV, and the vacancy leaves 2.0 electrons in it, about 0.7 eV above the valence band.", "A learned potential (PET-OMat) gave DFT its first guesses, and found no other low minimum by pushing the atoms around this vacancy. Also relaxed: O3, 0.42 eV higher (its largest move is Ge's 0.25 Å and its tightest new contact is Ge–Ge at 2.61 Å); O1, 0.63 eV higher (its largest move is Ge's 0.26 Å and its highest filled level lies about 0.8 eV above the valence band)."]}, "run_times": {"this_property": ["The learned potential PET-OMat, relaxations of a supercell with a vacancy (79 atoms, 3 defect positions): 1.8 min on 16 vCPUs (AMD EPYC).", "r²SCAN relaxation in a fixed cell, 4 runs (8 k-points): from 85 s (79 atoms, 5 steps) to 2.0 min (80 atoms, 4 steps) on 16 vCPUs (AMD EPYC), summing to 7.0 min.", "r²SCAN single point, 10 runs (79 atoms): from 18 s (8 k-points) to 81 s (8 k-points, spin-polarised) on 16 vCPUs (AMD EPYC), summing to 9.0 min.", "r²SCAN single point, 2 runs (20 atoms): 16 s (108 k-points) and 16 s (32 k-points) on 4 vCPUs (Intel Xeon).", "Together these used 4.8 vCPU-hours.", "Its runs, timed or not, include those on the perfect crystal, but not any shared ones behind its element's energy."]}}